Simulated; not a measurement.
{"formula": "Sr2Bi2S5", "space_group": "P-3m1", "property": "band gap under pressure", "method": {"name": "r²SCAN+rVV10, from cells of slightly less and more volume with the shape and atoms relaxed, at 0 K", "program": "dft", "known_error": "In our tests of r²SCAN on nine mostly stiff crystals without moments, the gap's dE/d ln V was on average 1.0 eV from the measured one and its dE/dP 7 meV per GPa, though a soft crystal's error per GPa can be many times that."}, "notes": ["Its molecules, chains or layers are only weakly bound to one another, so the modulus, and any slope per GPa, is rough.", "The slopes leave out spin–orbit coupling, which can change them.", "The remaining notes are on the crystal's structure and ground state.", "Without spin–orbit coupling, the gap in r²SCAN+rVV10 of a compound of Pb, Bi or Po can be far wider than the real one, as it is in PbTe and Bi₂Te₃.", "With spin–orbit coupling a gap in r²SCAN+rVV10 is usually too narrow, so it needn't be nearer the real one than the gap without."], "caution": "Some of these results are doubtful; see the notes after them.", "values": {"gap_slope_with_pressure_meV_per_GPa": null, "gap_slope_with_log_volume_eV": null, "least_direct_gap_slope_with_log_volume_eV": null, "hydrostatic_bulk_modulus_GPa": 37.9}, "structure": {"cell": {"a": 4.129, "c": 16.234}, "sites": [["Sr", "2d", "1/3", "2/3", 0.1094], ["Bi", "2c", 0, 0, 0.3321], ["S", "1a", 0, 0, 0], ["S", "2d", "1/3", "2/3", 0.4157], ["S", "2d", "1/3", "2/3", 0.7826]], "relaxed_in": "r²SCAN+rVV10", "starting_structure": "a calculated one, made by putting other elements into a structure from the Materials Project or the Crystallography Open Database and relaxing it with the learned potential PET-OMat"}, "ground_state": {"method": "r²SCAN+rVV10", "program": "dft", "energy_above_hull_meV_per_atom": 57, "band_gap_eV": 1.4, "band_gap_with_spin_orbit_eV": 0.83, "magnetic_order": "none"}, "notes_on_the_results": {"notes": ["With 2% less and more volume (steps of 0.02 in ln V), and the shape and atoms relaxed, the pressure changes by +0.86 and −0.66 GPa, which is a bulk modulus of 37.9 GPa. Each 1% of volume changes a by 0.19% and c by 0.61%.", "The r²SCAN+rVV10 gap changes by −78 meV when squeezed and by +92 meV when stretched. Those make no single slope. The squeezed side alone gives a dE/d ln V of 3.91 eV and the stretched side 4.60, and neither counts as a result.", "The least direct gap changes by −84 meV when squeezed and by +94 meV when stretched. Those make no single slope. The squeezed side alone gives a dE/d ln V of 4.18 eV and the stretched side 4.69, and neither counts as a result."]}, "run_times": {"this_property": ["r²SCAN+rVV10 relaxation in a fixed cell, 7 runs (9 atoms, 225 k-points): from 7 s to 15 s (both of those: 5 steps) on 16 vCPUs (AMD EPYC), summing to 72 s.", "r²SCAN+rVV10 single point with band energies, 3 runs (9 atoms, 72 k-points, bands at 26 k-points): 7 to 9 s each on 4 vCPUs (AMD EPYC), summing to 24 s.", "Together these used 21 vCPU-minutes."]}}